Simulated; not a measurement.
{"formula": "BaAg2Sb2", "space_group": "P4/nmm", "property": "relaxed structure and formation energy", "method": {"name": "r²SCAN+rVV10", "program": "dft"}, "notes": ["A learned potential took the relaxation's first steps, and DFT finished it. No distortion of lower symmetry was looked for, except any that an order of spins or orbitals brings, so the crystal may be unstable against one.", "The values with spin–orbit coupling rest on a further run, with no atom moved. All the others leave it out.", "The hull is built from a list of measured and predicted phases of these elements, in the same method. Most of those were relaxed by a learned potential and then loosely by DFT, which in a few left the potential's cell as it was.", "In our tests the cohesive energies of 22 transition metals missed by 0.4 eV per atom on average, and a compound carries its elements' errors in proportion.", "The states at the Fermi level are averaged over about 0.1 eV.", "A label such as Ag1 counts that element's sites, in the structure's order.", "The formation energy is relative to bcc Ba, fcc Ag and rhombohedral Sb."], "values": {"formation_energy_eV_per_atom": -0.577, "energy_above_hull_meV_per_atom": 6, "cohesive_energy_eV_per_atom": 3.41, "band_gap_eV": 0.0, "states_at_fermi_level_per_eV_per_atom": 0.33, "unenhanced_sommerfeld_coefficient_mJ_per_K2_per_mol_of_atoms": 0.77, "density_g_per_cm3": 7.4, "volume_Å3_per_atom": 26.79, "magnetic_order": "none", "formation_energy_with_spin_orbit_eV_per_atom": -0.578, "band_gap_with_spin_orbit_eV": 0.0, "states_at_fermi_level_with_spin_orbit_per_eV_per_atom": 0.33, "dimensions_of_bonding": 3, "is_polar": false, "nearest_neighbours_Å": {"Ag–Sb": 2.72, "Ba–Sb": 3.64}, "neighbours": {"Ba": "8 Sb (4 at 3.64 and 4 at 3.83 Å) and 8 Ag (4 at 3.69 and 4 at 3.70 Å) [1 more Sb at 4.33 Å]", "Ag1": "4 Sb at 2.85 Å, 4 Ag at 3.40 Å and 4 Ba at 3.70 Å", "Ag2": "5 Sb (1 at 2.72 and 4 at 2.86 Å) and 4 Ba at 3.69 Å", "Sb1": "4 Ag at 2.86 Å, 4 Sb at 3.40 Å and 4 Ba at 3.83 Å [distorted cuboctahedron]", "Sb2": "5 Ag (1 at 2.72 and 4 at 2.85 Å) and 4 Ba at 3.64 Å [1 more Ba at 4.33 Å]"}, "lowest_mixture_of_other_formulas": [{"formula": "BaSb3", "space_group": "C2/m", "share_of_atoms": 0.4, "formation_energy_eV_per_atom": -0.695, "structure_is_from": "the Materials Project"}, {"formula": "BaAgSb", "space_group": "P6_3/mmc", "share_of_atoms": 0.3, "formation_energy_eV_per_atom": -0.925, "structure_is_from": "the Materials Project"}, {"formula": "Ag", "share_of_atoms": 0.3}], "energy_above_that_mixture_meV_per_atom": -21}, "structure": {"origin_choice": 2, "cell": {"a": 4.809, "c": 11.583}, "sites": [["Ba", "2c", 0.25, 0.25, 0.2426], ["Ag", "2a", 0.75, 0.25, 0], ["Ag", "2c", 0.25, 0.25, 0.6335], ["Sb", "2b", 0.75, 0.25, 0.5], ["Sb", "2c", 0.25, 0.25, 0.8684]], "relaxed_in": "r²SCAN+rVV10", "before_relaxation": {"source": "a calculated one from the Open Quantum Materials Database", "space_group": "P4/nmm", "origin_choice": 2, "cell": {"a": 4.871, "c": 11.637}, "sites": [["Ba", "2c", 0.25, 0.25, 0.2418], ["Ag", "2a", 0.75, 0.25, 0], ["Ag", "2c", 0.25, 0.25, 0.6325], ["Sb", "2b", 0.75, 0.25, 0.5], ["Sb", "2c", 0.25, 0.25, 0.8692]]}}, "notes_on_the_results": {"notes": ["The crystal lies 6 meV per atom above another structure of this formula, one from our own calculations in space group C2/m. That structure has a formation energy of −0.583 eV per atom and 26.9 Å³ per atom, and is listed with 5 atoms in its primitive cell. On its own mesh of k-points, that structure's gap is zero in r²SCAN+rVV10.", "The relaxed crystal is itself among the listed phases, one built by analogy with a form of BaCu₂Sb₂.", "No lower state came from starting with parallel spins."], "on_the_method": {"known_error": "On compounds with a large volume per atom in our tests, it missed measured formation enthalpies by 0.06 eV per atom and volumes by 1.7% on average. Its competing phases and elements may have used any of our builds. Put on one zero, their energies agreed within 0.13 meV per atom in nine of ten, but about one magnetic run in fifty ended in another state."}}, "run_times": {"relaxation_and_ground_state": ["The learned potential PET-MAD, first guess at the structure, which DFT may not use (10 atoms): 13 s on 4 vCPUs (AMD EPYC).", "r²SCAN+rVV10 single point, 5 runs (10 atoms): from 11 s (150 k-points, spin-polarised, light settings) to 15 s (300 k-points) on 4 vCPUs (AMD EPYC), summing to 62 s.", "r²SCAN+rVV10 relaxation (10 atoms, 144 k-points, 5 steps): 10 s on 16 vCPUs (AMD EPYC).", "r²SCAN+rVV10 single point with band energies (10 atoms, 192 k-points, bands at 104 k-points): 14 s on 16 vCPUs (AMD EPYC).", "r²SCAN+rVV10 single point with density of states (10 atoms, 72 k-points, 576-point k-mesh for the density of states): 11 s on 16 vCPUs (AMD EPYC).", "r²SCAN+rVV10+SOC single point with density of states (10 atoms, 72 k-points, 576-point k-mesh for the density of states): 28 s on 16 vCPUs (AMD EPYC).", "Together these used 22 vCPU-minutes."]}}